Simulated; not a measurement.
{"formula": "Sc6GeSb2Te3", "space_group": "C2/m", "property": "plasma frequency and Fermi velocity", "method": {"name": "r²SCAN", "program": "The DFT code and BoltzTraP2 26.3.1", "known_error": "In our tests on 28 metals, its plasma frequencies missed the measured ones by 13% in the median and were mostly too high, most of all in the magnets Fe and FeSn, at 1.7 and 2.6 times the measured."}, "notes": ["BoltzTraP2 interpolated the bands from 557 irreducible k-points. The sums over the Fermi surface are at 300 K, without spin–orbit coupling. The plasma frequency is Drude's, unscreened. All electrons are taken to have one mean free path λ, which isn't calculated. Correlations that make electrons heavier are left out."], "structure": {"cell": {"a": 18.029, "b": 4.106, "c": 8.291, "beta": 103.6}, "sites": [["Sc", "4i", 0.1533, 0, 0.0818], ["Sc", "4i", 0.1673, 0, 0.5756], ["Sc", "4i", 0.4991, 0, 0.7786], ["Ge", "2a", 0, 0, 0], ["Sb", "4i", 0.3333, 0, 0.6678], ["Te", "2c", 0, 0, 0.5], ["Te", "4i", 0.3305, 0, 0.1657]], "relaxed_in": "r²SCAN", "starting_structure": "a calculated one from the Alexandria database"}, "values": {"plasma_frequency_eV": 3.32, "rms_fermi_velocity_1e5_m_per_s": 5.12, "resistivity_times_mean_free_path_1e-16_ohm_m2": 23.6, "lowest_plasma_frequency_eV": 3.03, "highest_plasma_frequency_eV": 3.58, "resistivity_times_mean_free_path_along_best_axis_1e-16_ohm_m2": 21.4, "resistivity_times_mean_free_path_along_worst_axis_1e-16_ohm_m2": 27.1}, "ground_state": {"method": "r²SCAN", "program": "dft", "energy_above_hull_meV_per_atom": 17, "magnetic_order": "none"}, "notes_on_the_results": {"notes": ["The plasma frequency is 3.58 eV along b, 3.32 at 20° from [101] and 3.03 at 21° from [10−1], with a root mean square of 3.32. On their own k-mesh, these sums have 0.40 states per eV and atom at the Fermi level.", "The resistivity times λ is 21.4 × 10⁻¹⁶ Ω m² along b, 23.2 at 19° from [101] and 27.1 at 22° from [10−1], with a harmonic mean of 23.6."]}, "run_times": {"this_property": ["r²SCAN single point with band energies, 5 runs (12 atoms, 160 k-points): from 16 s (bands at 85 k-points) to 34 s (bands at 557 k-points) on 16 vCPUs (AMD EPYC), summing to 2.2 min.", "BoltzTraP2, band interpolation and Boltzmann transport, 3 runs (12 atoms, 5 bands): from 3 s (85 irreducible k-points) to 3 s (557 irreducible k-points) on 4 vCPUs (AMD EPYC), summing to 9 s.", "Together these used 36 vCPU-minutes."]}}